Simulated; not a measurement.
{"material": "amorphous Nb₀.₆La₀.₄O₂.₁ on GaN", "family": "amorphous insulators on GaN and silicon carbide", "design": {"channel": "GaN", "host": "Nb", "guest": "La", "share": 0.4, "nitrogen": 0}, "what": "one cell of amorphous Nb₀.₆La₀.₄O₂.₁", "formula": "La12Nb18O63", "method": "Quenched from the melt with the learned potential PET-MAD, which also gave the vibrations, and relaxed with its cell in r²SCAN (our DFT code). The gap with vibrations is from one snapshot, so its difference from the gap at rest is noisy. A gap is at Γ. It passes over one filled level for every 20 anions, and up to as many empty ones that are spread over fewer than ten atoms. The number of empty levels that are passed over is 1 in r²SCAN, 1 in HSE06, and in dielectric-dependent PBE0 1 at rest and 0 in the snapshot. So those four gaps may not all end on the same level. With no empty level passed over in each, and the same filled ones, the gaps would be 3.77, 4.84, 5.68 and 5.32 eV. Our DFT code is version 0.2.0, and VASP is version 6.6.1, in our patched build r10. PET-MAD gives forces in two ways, as the gradient of its energy and by a quicker direct prediction, which needn't agree with it. This cell was quenched with the gradient, and the glasses in the method's own check against measurements with the direct forces. The optical permittivity is from r²SCAN in VASP.", "check_against_measurements": {"summary": "Barriers for holes were compared with 18 photoemission values from three groups, mostly of simple oxides on GaN. A change of insulator within one group's values was 0.63 eV off, against 1.03 eV for predicting no change, but among the metal oxides alone it was hardly better than predicting no change. Barriers for electrons failed the same check (1.6 eV off, no better than no change), and oxynitrides, the interface's own dipole and the other properties are unchecked.", "properties": {"barrier for holes": {"bar": "missed, with an error in a change of 0.63 eV, where 0.5 was allowed and predicting no change gives 1.03", "least_change_taken_as_resolved": "0.65 eV"}}, "failed": {"barrier for electrons": "an error in a change of 1.63 eV, against a bar of 0.50 and 1.60 for predicting no change"}}, "known_limit": "Against 12 measured cases on GaN and SiC, ten of this method's conduction edges were within about 0.8 eV, as often high as low. MgO's was about 3 eV too low, and that of an oxide of Al and Ti 1.5 eV too high. So a change in the barrier for electrons between insulators was no better than predicting none.", "caveats": ["By our own rule, a cell is partly crystallised if its cations' strongest Bragg peak is over half a perfect crystal's. Glassy ones have 0.15 to 0.4 of it, and some lie between.", "The hybrid's gaps of these glasses can miss those of real films by about 2 eV either way. Silica's is 9.9 eV against a measured 8.9 (Afanas'ev and Stesmans, 2000), and MgO's barriers on GaN are 2.3 eV for holes and 0.1 for electrons, against a measured 1.2 and 2.8 (Supardan and colleagues, 2019)."], "quench_ps": 13.8, "partly_crystallised": false, "density_g_cm3": 4.717, "optical_permittivity_zz": 3.867, "gap_ev": {"r2scan": 3.911, "hse06": 4.971, "dielectric_dependent_pbe0": 5.819, "dielectric_dependent_pbe0_with_vibrations": 5.323}, "cations": {"La": {"anions_around": 7.167, "median_bond_angstrom": 2.462}, "Nb": {"anions_around": 5.5, "median_bond_angstrom": 1.937}}, "largest_force_left_ev_angstrom": 0.03, "structure_from_learned_potential": {"lattice_angstrom": [[11.589, 0.0, 0.0], [0.0, 11.589, 0.0], [0.0, 0.0, 11.589]], "sites_fractional": [["O", 0.1901, 0.8444, 0.1511], ["O", 0.4961, 0.2701, 0.6474], ["O", 0.6026, 0.581, 0.0269], ["Nb", 0.9146, 0.5981, 0.2461], ["O", 0.6265, 0.9005, 0.4511], ["La", 0.2828, 0.9216, 0.9449], ["Nb", 0.5886, 0.4204, 0.0153], ["Nb", 0.3155, 0.8641, 0.273], ["O", 0.6948, 0.8066, 0.2481], ["O", 0.4779, 0.8886, 0.923], ["O", 0.5406, 0.3948, 0.1649], ["O", 0.1479, 0.8406, 0.8137], ["O", 0.5881, 0.221, 0.9986], ["La", 0.3511, 0.5506, 0.8559], ["Nb", 0.0198, 0.824, 0.1602], ["O", 0.386, 0.7365, 0.1819], ["O", 0.2247, 0.3382, 0.8105], ["O", 0.8849, 0.7229, 0.1262], ["O", 0.4299, 0.1288, 0.4173], ["Nb", 0.8712, 0.187, 0.7565], ["Nb", 0.9893, 0.2667, 0.5308], ["O", 0.6797, 0.7767, 0.9342], ["O", 0.8883, 0.6023, 0.7842], ["O", 0.6491, 0.1191, 0.5076], ["O", 0.0159, 0.7377, 0.3049], ["O", 0.2603, 0.5546, 0.2752], ["O", 0.0907, 0.6405, 0.1135], ["Nb", 0.9056, 0.3482, 0.0388], ["O", 0.8569, 0.487, 0.1433], ["O", 0.5353, 0.1502, 0.2348], ["La", 0.8068, 0.6143, 0.9674], ["O", 0.5943, 0.9619, 0.7328], ["O", 0.0678, 0.4029, 0.5391], ["O", 0.7132, 0.2004, 0.7475], ["O", 0.4651, 0.9397, 0.2809], ["Nb", 0.4092, 0.2649, 0.509], ["O", 0.3085, 0.2601, 0.2143], ["O", 0.8059, 0.7746, 0.5095], ["O", 0.9275, 0.2529, 0.8994], ["O", 0.7486, 0.4037, 0.971], ["Nb", 0.0034, 0.9385, 0.8435], ["O", 0.2515, 0.0197, 0.296], ["O", 0.0069, 0.294, 0.1555], ["O", 0.7918, 0.6129, 0.3443], ["Nb", 0.5786, 0.8135, 0.8122], ["La", 0.9126, 0.1452, 0.2775], ["Nb", 0.3663, 0.1154, 0.2282], ["O", 0.1582, 0.5922, 0.7756], ["O", 0.973, 0.9604, 0.2162], ["O", 0.9549, 0.8373, 0.7168], ["La", 0.1578, 0.3604, 0.2922], ["Nb", 0.2128, 0.1916, 0.7548], ["O", 0.275, 0.784, 0.3946], ["La", 0.5658, 0.8114, 0.0996], ["Nb", 0.6551, 0.1369, 0.1177], ["La", 0.6931, 0.3306, 0.5672], ["O", 0.9929, 0.6439, 0.5911], ["O", 0.0678, 0.2028, 0.4031], ["Nb", 0.6868, 0.7428, 0.389], ["O", 0.8645, 0.0256, 0.8166], ["La", 0.5266, 0.1458, 0.8159], ["Nb", 0.25, 0.6361, 0.1111], ["O", 0.0193, 0.507, 0.3257], ["Nb", 0.8251, 0.6592, 0.6407], ["La", 0.141, 0.6345, 0.435], ["La", 0.4564, 0.4913, 0.3139], ["Nb", 0.5901, 0.0464, 0.3817], ["O", 0.7216, 0.0671, 0.2876], ["O", 0.1991, 0.7494, 0.5958], ["O", 0.3145, 0.3789, 0.442], ["O", 0.8741, 0.3376, 0.6704], ["La", 0.032, 0.4348, 0.7663], ["O", 0.4808, 0.6953, 0.7767], ["O", 0.855, 0.2838, 0.439], ["Nb", 0.0966, 0.7253, 0.7052], ["O", 0.2765, 0.1976, 0.609], ["O", 0.7155, 0.7637, 0.7104], ["O", 0.8919, 0.117, 0.6033], ["O", 0.9814, 0.4634, 0.9607], ["La", 0.7587, 0.953, 0.6148], ["O", 0.3617, 0.0456, 0.0873], ["O", 0.2957, 0.5011, 0.0452], ["O", 0.3308, 0.1014, 0.8277], ["O", 0.536, 0.3493, 0.4385], ["O", 0.8006, 0.2131, 0.1178], ["O", 0.5579, 0.6523, 0.392], ["O", 0.4878, 0.404, 0.8926], ["O", 0.9998, 0.8774, 0.9903], ["O", 0.7412, 0.5406, 0.5894], ["O", 0.1093, 0.0599, 0.8433], ["O", 0.2952, 0.713, 0.9703], ["O", 0.0534, 0.2242, 0.698], ["O", 0.6576, 0.996, 0.0584]]}, "structure_after_r2scan": {"lattice_angstrom": [[11.786, 0.165, -0.032], [0.165, 10.984, 0.095], [-0.032, 0.095, 11.826]], "sites_fractional": [["O", 0.208, 0.8223, 0.1654], ["O", 0.499, 0.3132, 0.6433], ["O", 0.5976, 0.5924, 0.0423], ["Nb", 0.9208, 0.5812, 0.2493], ["O", 0.6297, 0.9005, 0.4522], ["La", 0.2812, 0.9427, 0.9532], ["Nb", 0.5861, 0.4271, 0.0118], ["Nb", 0.3304, 0.8346, 0.2936], ["O", 0.7208, 0.8045, 0.2589], ["O", 0.4774, 0.8977, 0.9452], ["O", 0.5493, 0.3771, 0.159], ["O", 0.1575, 0.8546, 0.7737], ["O", 0.5871, 0.2262, 0.9936], ["La", 0.3505, 0.5601, 0.8345], ["Nb", 0.037, 0.8101, 0.163], ["O", 0.4035, 0.7198, 0.1785], ["O", 0.2104, 0.3441, 0.8226], ["O", 0.9027, 0.7143, 0.1291], ["O", 0.4166, 0.1332, 0.4299], ["Nb", 0.8663, 0.1896, 0.7455], ["Nb", 0.9901, 0.2616, 0.5253], ["O", 0.6827, 0.7956, 0.9491], ["O", 0.8572, 0.5781, 0.7983], ["O", 0.6267, 0.1256, 0.521], ["O", 0.0351, 0.7108, 0.2984], ["O", 0.2662, 0.5354, 0.2432], ["O", 0.113, 0.6275, 0.0947], ["Nb", 0.8914, 0.3363, 0.0304], ["O", 0.8502, 0.4803, 0.1439], ["O", 0.5059, 0.1486, 0.2429], ["La", 0.8038, 0.6255, 0.976], ["O", 0.5809, 0.979, 0.7465], ["O", 0.073, 0.4018, 0.5369], ["O", 0.7106, 0.1978, 0.7345], ["O", 0.4674, 0.9237, 0.2949], ["Nb", 0.4097, 0.288, 0.5151], ["O", 0.2665, 0.2578, 0.2497], ["O", 0.808, 0.7786, 0.5251], ["O", 0.9121, 0.257, 0.8894], ["O", 0.7405, 0.4128, 0.9646], ["Nb", 0.0191, 0.9314, 0.8429], ["O", 0.2521, 0.9854, 0.3302], ["O", 0.9996, 0.2583, 0.1282], ["O", 0.8176, 0.5995, 0.3638], ["Nb", 0.5752, 0.8298, 0.8306], ["La", 0.9094, 0.1471, 0.2807], ["Nb", 0.34, 0.1111, 0.2597], ["O", 0.1717, 0.5961, 0.7377], ["O", 0.9847, 0.9543, 0.211], ["O", 0.9533, 0.8204, 0.7309], ["La", 0.156, 0.3937, 0.1332], ["Nb", 0.2097, 0.1955, 0.7571], ["O", 0.3223, 0.7168, 0.3976], ["La", 0.5755, 0.8187, 0.1167], ["Nb", 0.6335, 0.1658, 0.1374], ["La", 0.6946, 0.3422, 0.5508], ["O", 0.9758, 0.618, 0.6205], ["O", 0.0535, 0.1675, 0.4172], ["Nb", 0.704, 0.7372, 0.3965], ["O", 0.8819, 0.0252, 0.8167], ["La", 0.5208, 0.1828, 0.8113], ["Nb", 0.2684, 0.6468, 0.0958], ["O", 0.0359, 0.4679, 0.2888], ["Nb", 0.8139, 0.6583, 0.6573], ["La", 0.1615, 0.5635, 0.4257], ["La", 0.4574, 0.5028, 0.3042], ["Nb", 0.5775, 0.0551, 0.3902], ["O", 0.7049, 0.1004, 0.3064], ["O", 0.1477, 0.7545, 0.5334], ["O", 0.327, 0.4253, 0.4661], ["O", 0.8731, 0.3451, 0.6612], ["La", 0.0227, 0.4458, 0.7607], ["O", 0.4844, 0.707, 0.7851], ["O", 0.8582, 0.2924, 0.4338], ["Nb", 0.0942, 0.7334, 0.6715], ["O", 0.2883, 0.216, 0.6222], ["O", 0.712, 0.7752, 0.7283], ["O", 0.887, 0.1127, 0.5993], ["O", 0.991, 0.4533, 0.9763], ["La", 0.7407, 0.9617, 0.6204], ["O", 0.3296, 0.0503, 0.1166], ["O", 0.3067, 0.497, 0.0251], ["O", 0.3345, 0.1111, 0.8351], ["O", 0.5348, 0.3469, 0.4243], ["O", 0.7815, 0.2347, 0.1318], ["O", 0.5782, 0.6465, 0.3815], ["O", 0.4925, 0.4127, 0.8839], ["O", 0.0347, 0.8647, 0.9875], ["O", 0.7202, 0.5536, 0.5915], ["O", 0.1183, 0.0658, 0.8545], ["O", 0.2983, 0.7252, 0.9555], ["O", 0.0532, 0.2191, 0.6946], ["O", 0.6525, 0.0129, 0.095]]}, "run_times": ["r²SCAN and HSE06 on the channel's crystal in our DFT code (4 atoms): 11 s on 16 vCPUs (Intel Xeon).", "melt and quench of the insulator on the channel with PET-MAD, 10 runs (276 atoms): 836 to 1,440 s each on 16 vCPUs (AMD EPYC, Intel Xeon).", "r²SCAN relaxation of the stack in our DFT code, 10 runs (366 atoms): 447 to 1,563 s each on 16 vCPUs (AMD EPYC, Intel Xeon).", "melt, quench and vibrations of the glass with PET-MAD, on its energy's gradient, 6 runs (93 atoms): 2,427 to 3,972 s each on 4 vCPUs (AMD EPYC).", "r²SCAN relaxation of the glass in our DFT code, 6 runs (93 atoms): 276 to 572 s each on 16 vCPUs (AMD EPYC).", "levels of the glass in our DFT code, once with HSE06 and twice with dielectric-dependent PBE0, 6 runs (93 atoms): 228 to 633 s each on 16 vCPUs (AMD EPYC, Intel Xeon)."]}